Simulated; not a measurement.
{"formula": "Tl2Fe(SeO3)2", "space_group": "C2/m", "property": "band gap", "method": {"name": "HSE06, without phonons or spin–orbit coupling, but for the values that name the coupling", "program": "dft", "known_error": "In our tests on 44 magnetic insulators of 3d metals, HSE06 missed the measured gap, mostly an edge of absorption, by 0.7 eV on average, and was usually too wide."}, "notes": ["Whether the gap is direct is judged in the zone of the magnetic cell, which is twice as large as the crystal's primitive cell and folds its bands.", "That is with the moments along c, and is only an estimate, since a magnet's band edges may be other states in the two methods.", "The remaining notes are on the crystal's structure and ground state.", "r²SCAN+U+rVV10 can choose the wrong magnetic order, or give one to a crystal that really has none."], "values": {"band_gap_eV": 1.66, "gap_type": "indirect", "least_direct_gap_eV": 1.78, "band_gap_with_spin_orbit_eV": 1.56, "sizes_of_the_largest_moments_within_atomic_spheres_μB": {"Fe": 3.53}}, "structure": {"cell": {"a": 8.949, "b": 5.798, "c": 7.035, "beta": 108.53}, "sites": [["Tl", "4i", 0.207, 0, 0.6383], ["Fe", "2a", 0, 0, 0], ["Se", "4i", 0.3996, 0, 0.2313], ["O", "4i", 0.2446, 0, 0.0195], ["O", "8j", 0.0165, 0.2712, 0.2146]], "relaxed_in": "r²SCAN+U+rVV10 (U = 2.5 eV on Fe)", "starting_structure": "a calculated one from the Alexandria database"}, "ground_state": {"method": "r²SCAN+U+rVV10", "program": "dft", "energy_above_hull_meV_per_atom": 72, "band_gap_eV": 1.35, "band_gap_with_spin_orbit_eV": 1.25, "magnetic_order": "antiferromagnetic"}, "notes_on_the_results": {"notes": ["The gap with spin–orbit coupling is HSE06's, less the 0.10 eV that the coupling takes from the gap in r²SCAN+U+rVV10 on this structure."]}, "run_times": {"this_property": ["HSE06 single point with band energies, 2 runs (22 atoms, 24 k-points, bands at 5 k-points, spin-polarised): 2.0 to 2.5 min each on 16 vCPUs (Intel Xeon).", "PBEsol+U single point, 2 runs (22 atoms, 12 k-points, spin-polarised): 15 to 29 s each on 4 vCPUs (Intel Xeon).", "PBEsol+U search for the lowest filling of the orbitals (22 atoms, 12 k-points, spin-polarised, light settings): 23 s on 4 vCPUs (Intel Xeon).", "Together these used 75 vCPU-minutes."]}}